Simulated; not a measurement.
{"material": "amorphous SiO₂/largely crystalline HfO₂ with an oxide layer of 75% Ba and 25% Y", "family": "dipole layers between amorphous silica and largely crystalline hafnia", "design": {"dopant": "Ba", "codopant": "Y", "share": 25}, "added_cations_1e14_per_cm2": {"Ba": 5.44, "Y": 1.81}, "method": "Learned potentials made this structure. NEP89 quenched the two films, and PET-MAD relaxed them, and then, with every mass set to 25 u, melted the middle of the stack at 5000 K, held it at 3200 K for 4.5 ps, cooled it to 1400 K in 9 ps and then to 100 K, and relaxed it. r²SCAN at 500 eV (PAW, Γ point, dipole correction) then relaxed it for up to 12 steps, towards 0.12 eV/Å. Atoms tagged 0 stayed where the potentials put them, and those tagged 2 moved as one body. The undoped stacks' and crystalline oxides' values were calculated beforehand in the DFT code, with the same PAW files. A threshold shift is the vacuum step of a blank, which is the same stack with a layer of HfO₂, less this stack's.", "check_against_measurements": "This method missed its check: for six elements, differences between mean shifts were 0.32 V off, where 0.25 was allowed and predicting no change gives 0.44. That supports a large change's direction, and not its size. The other quantities are unchecked. No measured shift was compared for Ba. Measured with Y alone, in other stacks: −0.14 V for 0.1 nm of its oxide, and −0.22 V for 0.7 nm (Zheng et al., IEEE Transactions on Electron Devices, 2022).", "limits": "There is no silicon channel, gate metal or fixed charge, and the layer was put at the interface by hand. The potentials have no explicit long-range electrostatics. PET-MAD's energies favour large dipoles more than r²SCAN's do, so it probably exaggerates differences between layers. The slab's free faces can set its gap. The melt's height is fixed by an assumed volume for each oxide, which the added thickness mostly repeats.", "note": "This is one small glass. Its step scatters from glass to glass by 0.6 to 1.2 V, depending on the layer, so only the mean of many is a prediction. A state's shares are as the DFT code divides it among the atoms, and another division would give other shares.", "zero_of_the_shifts": "The blank only adds HfO₂ to HfO₂, which should shift nothing, yet its vacuum step lies 0.26 ± 0.05 V from that of the stack with no layer, for an unknown cause. So the zero of these shifts is unsure by about that much, and those from the blank were mostly more negative than the measured ones.", "threshold_shift_of_all_cells_V": {"mean": -1.22, "standard_error": 0.086, "cells": 128, "mean_from_the_stack_with_no_layer": -0.955}, "r2SCAN": {"vacuum_step_hafnia_less_silica_eV": -0.751, "slab_gap_eV": 4.297, "highest_filled_state_shares": {"O": 0.93, "Si": 0.0, "Hf": 0.01, "Y": 0.03, "Ba": 0.02}, "lowest_empty_state_shares": {"O": 0.4, "Si": 0.0, "Hf": 0.59, "Y": 0.0, "Ba": 0.01}, "threshold_shift_V": -0.768, "largest_force_left_eV_per_angstrom": 0.06, "dopants": {"Ba": {"effective_coordination_number": 5.24, "oxygen_bond_angstrom": 2.689, "share_of_its_oxygens_on_Si": 0.48, "share_of_its_oxygens_on_Hf": 0.48}, "Y": {"effective_coordination_number": 6.22, "oxygen_bond_angstrom": 2.307, "share_of_its_oxygens_on_Si": 0.18, "share_of_its_oxygens_on_Hf": 0.73}}, "Si_O_Si_bridges": 46, "oxygens_on_one_Si": 5, "O_O_bonds": 0}, "structure_from_the_learned_potentials": {"cell_angstrom": [10.5, 10.5, 30.0], "elements": "O Si O Si O O O Si O O Si Si O O Si Si O Si O Si O O O O O O Si O O Si Si O Si O O O O O O O O O Si O Si Si Si Si O O O O O O O O Si Si O O O O Si Si O O Si O O O O Si O O Hf O Hf O O O O O O O Hf Hf O Hf O O O O O O O O O O O Hf O Hf O O O Hf Hf O Hf O Hf O O O O Hf O O O O O Hf Hf Hf O Hf O Hf O O O O O Hf Hf O Hf Hf Hf O Hf O Hf O O Y Ba O Ba Y O O O Ba Ba O O O Ba O Ba", "tags": "10011010111001110001011000111001110010000001100101111000100010110011111012112111111111122212211122222221211122212221212122211111222121122221112211111111111111111", "positions_angstrom": [[6.203, 1.499, 12.789], [8.084, 5.656, 6.925], [2.458, 1.23, 8.121], [1.014, 1.544, 12.418], [4.028, 6.014, 10.211], [4.621, 7.228, 5.83], [2.566, 3.089, 10.144], [8.967, 0.831, 7.51], [3.997, 7.03, 12.562], [5.768, 8.053, 10.806], [3.113, 3.367, 11.615], [7.81, 8.662, 7.127], [7.625, 8.585, 8.76], [8.531, 6.571, 11.055], [3.093, 6.261, 11.495], [6.541, 9.133, 9.863], [8.011, 5.58, 8.554], [2.859, 3.557, 6.092], [8.404, 7.239, 6.598], [8.212, 6.188, 12.623], [5.014, 1.647, 7.568], [8.87, 7.089, 13.794], [0.005, 2.836, 12.479], [6.356, 9.006, 6.495], [0.539, 3.223, 8.29], [4.599, 8.04, 8.294], [6.095, 2.622, 11.584], [9.473, 4.207, 10.372], [6.576, 6.426, 12.782], [5.016, 5.669, 6.244], [3.93, 6.607, 8.72], [7.279, 10.066, 10.927], [1.217, 7.386, 9.52], [2.593, 4.844, 12.116], [9.648, 1.973, 6.561], [4.716, 5.544, 7.822], [1.099, 0.858, 10.871], [10.43, 6.488, 9.278], [6.643, 5.344, 6.16], [5.637, 10.237, 9.083], [2.336, 6.854, 8.478], [2.965, 3.714, 7.704], [6.07, 1.26, 8.715], [8.741, 1.696, 11.313], [5.537, 7.649, 12.391], [10.417, 3.417, 6.771], [4.815, 8.59, 6.764], [8.537, 0.147, 11.685], [9.85, 0.458, 8.804], [9.778, 9.692, 11.198], [8.323, 10.428, 13.28], [2.53, 2.24, 12.624], [1.783, 7.152, 11.076], [3.967, 4.629, 5.497], [7.546, 1.38, 8.068], [0.984, 8.976, 9.369], [7.293, 1.019, 13.975], [3.644, 0.997, 6.979], [3.87, 9.921, 6.549], [9.304, 4.615, 6.54], [4.694, 3.414, 11.897], [1.226, 3.705, 5.789], [9.087, 5.675, 9.8], [9.015, 3.377, 11.746], [8.76, 9.914, 6.722], [3.258, 1.998, 5.733], [0.225, 10.287, 9.989], [5.549, 8.836, 13.439], [5.885, 2.099, 10.07], [7.313, 3.625, 11.657], [6.859, 5.445, 18.555], [2.073, 2.758, 8.656], [3.169, 7.82, 18.839], [3.194, 9.332, 22.681], [1.503, 9.191, 18.947], [8.357, 8.03, 20.81], [1.442, 8.218, 22.966], [1.438, 8.035, 20.803], [0.725, 0.477, 19.222], [1.243, 3.62, 16.473], [8.556, 0.367, 20.394], [8.504, 5.554, 20.495], [4.944, 2.438, 20.821], [1.9, 6.838, 15.212], [3.143, 1.718, 20.291], [3.171, 6.545, 20.42], [3.018, 3.021, 18.826], [10.192, 0.305, 24.069], [8.441, 4.403, 24.495], [4.94, 4.402, 24.503], [2.95, 5.512, 17.772], [8.444, 1.597, 24.444], [1.444, 9.657, 24.493], [4.971, 8.041, 20.769], [10.086, 8.337, 18.909], [1.482, 5.485, 20.222], [10.191, 9.333, 22.68], [8.441, 9.655, 24.495], [4.941, 6.845, 24.446], [3.193, 5.552, 24.071], [10.189, 1.555, 22.485], [3.194, 0.302, 24.072], [1.439, 6.847, 24.438], [6.79, 2.803, 18.805], [1.438, 1.598, 24.442], [10.163, 1.686, 20.382], [10.174, 6.701, 20.234], [10.132, 5.53, 18.435], [6.692, 0.303, 24.072], [3.194, 4.083, 22.68], [8.44, 2.967, 22.969], [8.447, 2.881, 20.804], [6.688, 4.084, 22.682], [3.194, 1.556, 22.489], [4.942, 9.654, 24.499], [1.387, 4.274, 18.331], [6.686, 6.806, 22.49], [4.545, 9.029, 16.939], [6.689, 9.334, 22.679], [1.44, 2.558, 20.942], [10.192, 6.805, 22.485], [8.44, 8.218, 22.969], [6.69, 5.552, 24.073], [3.108, 7.345, 16.701], [4.85, 5.499, 20.239], [8.294, 9.406, 19.056], [6.729, 8.088, 18.697], [4.879, 9.13, 18.92], [1.445, 4.405, 24.495], [3.193, 6.806, 22.488], [4.945, 1.596, 24.448], [1.732, 9.132, 17.003], [8.443, 6.844, 24.439], [8.48, 4.193, 18.855], [6.716, 6.623, 20.241], [10.193, 4.081, 22.68], [4.942, 8.216, 22.97], [1.444, 2.967, 22.968], [10.193, 5.553, 24.068], [5.15, 3.095, 16.442], [6.811, 1.612, 20.387], [3.315, 10.373, 19.544], [4.941, 2.966, 22.972], [6.69, 1.558, 22.488], [10.26, 2.955, 18.86], [4.952, 4.262, 18.262], [9.855, 4.837, 15.291], [6.204, 0.09, 19.272], [4.038, 0.029, 14.562], [7.021, 1.996, 16.683], [8.488, 3.607, 16.944], [6.406, 0.356, 15.157], [8.144, 2.173, 14.679], [0.542, 8.36, 13.588], [6.704, 8.027, 15.683], [4.706, 6.487, 15.931], [8.952, 4.731, 12.868], [8.418, 0.039, 17.443], [3.505, 4.501, 14.954], [0.967, 0.461, 13.602], [0.056, 1.226, 16.523]]}, "structure_after_r2SCAN": {"cell_angstrom": [10.5, 10.5, 30.0], "elements": "O Si O Si O O O Si O O Si Si O O Si Si O Si O Si O O O O O O Si O O Si Si O Si O O O O O O O O O Si O Si Si Si Si O O O O O O O O Si Si O O O O Si Si O O Si O O O O Si O O Hf O Hf O O O O O O O Hf Hf O Hf O O O O O O O O O O O Hf O Hf O O O Hf Hf O Hf O Hf O O O O Hf O O O O O Hf Hf Hf O Hf O Hf O O O O O Hf Hf O Hf Hf Hf O Hf O Hf O O Y Ba O Ba Y O O O Ba Ba O O O Ba O Ba", "tags": "10011010111001110001011000111001110010000001100101111000100010110011111012112111111111122212211122222221211122212221212122211111222121122221112211111111111111111", "positions_angstrom": [[6.184, 1.527, 12.7], [8.084, 5.656, 6.925], [2.458, 1.23, 8.121], [1.014, 1.684, 12.325], [4.056, 6.043, 10.211], [4.621, 7.228, 5.83], [2.586, 3.118, 10.117], [8.967, 0.831, 7.51], [4.038, 7.017, 12.566], [5.786, 8.126, 10.828], [3.143, 3.428, 11.569], [7.81, 8.662, 7.127], [7.625, 8.585, 8.76], [8.477, 6.637, 10.998], [3.109, 6.313, 11.48], [6.574, 9.17, 9.87], [8.011, 5.58, 8.554], [2.859, 3.557, 6.092], [8.404, 7.239, 6.598], [8.239, 6.322, 12.589], [5.014, 1.647, 7.568], [8.931, 7.313, 13.657], [0.079, 3.014, 12.416], [6.356, 9.006, 6.495], [0.539, 3.223, 8.29], [4.599, 8.04, 8.294], [6.11, 2.685, 11.542], [9.465, 4.255, 10.379], [6.61, 6.55, 12.828], [5.016, 5.669, 6.244], [3.93, 6.607, 8.72], [7.354, 10.154, 10.851], [1.216, 7.389, 9.519], [2.578, 4.889, 12.051], [9.648, 1.973, 6.561], [4.716, 5.544, 7.822], [1.116, 0.927, 10.811], [10.43, 6.488, 9.278], [6.643, 5.344, 6.16], [5.637, 10.237, 9.083], [2.336, 6.854, 8.478], [2.965, 3.714, 7.704], [6.07, 1.26, 8.715], [8.818, 1.757, 11.394], [5.539, 7.73, 12.408], [10.417, 3.417, 6.771], [4.815, 8.59, 6.764], [8.578, 0.203, 11.689], [9.85, 0.458, 8.804], [9.826, 9.742, 11.223], [8.279, 10.433, 13.263], [2.562, 2.298, 12.568], [1.81, 7.205, 11.066], [3.967, 4.629, 5.497], [7.546, 1.38, 8.068], [0.984, 8.976, 9.369], [7.291, 1.103, 13.892], [3.644, 0.997, 6.979], [3.87, 9.921, 6.549], [9.304, 4.615, 6.54], [4.718, 3.505, 11.842], [1.226, 3.705, 5.789], [9.074, 5.706, 9.799], [9.028, 3.479, 11.791], [8.76, 9.914, 6.722], [3.258, 1.998, 5.733], [0.243, 10.304, 9.98], [5.475, 8.932, 13.431], [5.898, 2.151, 10.033], [7.333, 3.675, 11.661], [6.954, 6.083, 18.084], [2.073, 2.758, 8.656], [3.192, 8.425, 18.501], [3.213, 9.889, 22.241], [1.505, 9.701, 18.491], [8.409, 8.577, 20.393], [1.461, 8.775, 22.526], [1.432, 8.571, 20.344], [0.691, 0.96, 18.79], [1.404, 4.084, 16.309], [8.525, 0.896, 20.02], [8.497, 6.087, 20.108], [4.971, 2.967, 20.434], [2.029, 7.037, 15.008], [3.2, 2.241, 19.875], [3.137, 7.019, 19.951], [3.176, 3.555, 18.451], [10.212, 0.862, 23.629], [8.46, 4.959, 24.055], [4.959, 4.959, 24.062], [2.845, 6.107, 17.84], [8.463, 2.154, 24.004], [1.463, 10.213, 24.053], [5.033, 8.643, 20.336], [10.102, 8.817, 18.444], [1.415, 5.965, 20.021], [10.211, 9.889, 22.24], [8.46, 10.211, 24.055], [4.961, 7.402, 24.005], [3.213, 6.109, 23.631], [10.208, 2.112, 22.044], [3.213, 0.858, 23.632], [1.458, 7.403, 23.998], [6.779, 3.438, 18.443], [1.457, 2.155, 24.002], [10.153, 2.171, 19.961], [10.183, 7.215, 19.844], [10.186, 6.008, 18.077], [6.711, 0.86, 23.631], [3.214, 4.639, 22.24], [8.46, 3.524, 22.529], [8.467, 3.412, 20.379], [6.707, 4.64, 22.242], [3.213, 2.112, 22.049], [4.962, 10.21, 24.058], [1.416, 4.634, 18.221], [6.706, 7.363, 22.049], [4.588, 9.282, 16.559], [6.709, 9.891, 22.239], [1.455, 3.13, 20.424], [10.211, 7.362, 22.045], [8.46, 8.775, 22.529], [6.71, 6.108, 23.633], [3.161, 7.668, 16.49], [4.916, 6.093, 19.802], [8.371, 9.944, 18.663], [6.784, 8.687, 18.305], [4.914, 9.683, 18.533], [1.464, 4.961, 24.055], [3.212, 7.362, 22.048], [4.965, 2.153, 24.007], [1.755, 9.503, 16.536], [8.462, 7.4, 23.999], [8.48, 4.729, 18.466], [6.742, 7.19, 19.826], [10.212, 4.637, 22.24], [4.961, 8.772, 22.53], [1.463, 3.524, 22.528], [10.212, 6.109, 23.628], [5.147, 3.441, 16.102], [6.807, 2.172, 19.961], [3.322, 10.947, 19.021], [4.96, 3.522, 22.532], [6.71, 2.114, 22.047], [10.2, 3.429, 18.441], [5.022, 4.922, 17.759], [10.077, 5.44, 15.233], [6.182, 0.734, 18.731], [4.031, 0.321, 14.489], [7.02, 2.424, 16.419], [8.459, 4.121, 16.545], [6.405, 0.574, 15.121], [8.188, 2.305, 14.428], [0.58, 8.666, 13.646], [6.771, 8.127, 15.587], [4.745, 6.522, 16.058], [8.956, 4.866, 12.873], [8.542, 0.604, 17.107], [3.499, 4.716, 14.694], [0.895, 0.667, 13.547], [0.014, 1.766, 16.023]]}, "run_times": ["melt and quench of 2 cells with the learned potential PET-MAD, 64 runs (161 atoms): 1,936 to 6,638 s each on 4 vCPUs (AMD EPYC, Intel Xeon).", "r²SCAN relaxation, 128 runs (161 atoms): 107 to 960 s each on 16 vCPUs (AMD EPYC, Intel Xeon).", "HSE06 single point, 4 runs (161 atoms): 423 to 945 s each on 16 vCPUs (AMD EPYC, Intel Xeon)."]}